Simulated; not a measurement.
{"formula": "LiMnVF6", "space_group": "P4_2nm", "property": "magnetic ordering temperature, exchange couplings and magnons", "method": {"name": "r²SCAN+U (U = 1.7 eV on Mn and 1 eV on V) fit to collinear orders' energies, with a classical Monte Carlo", "program": "The DFT code and UppASD 6.0.2", "known_error": "On oxides and fluorides with a U it was mostly too low, and came within a quarter of the measured ordering temperature for 7 of 9 in our first test but only 1 of 11 in a second, where it gave 0.1 to 2 times the measured one, and it was far too high for a ferromagnetic iodide."}, "notes": ["These values belong to the calculated collinear order, which may well not be the real one, and another order would have others.", "The couplings are from the energies of collinear orders, with the relaxed crystal held. 21 runs were made, in cells of up to 36 atoms. The k-meshes have 24 to 75 points.", "The magnons are from linear spin-wave theory without anisotropy.", "The Curie–Weiss temperature is much rougher than an ordering temperature, and can have the wrong sign where couplings compete.", "A coupling's neighbours are the number of such pairs that an atom of its first site has, on average.", "With a U the couplings and magnons may still be too strong. Classical spins order too low, which can hide that in the temperature.", "The remaining notes are on the crystal's structure and ground state.", "A real form can lie above another if it is made at high pressure or temperature. DFT can also misrank two forms, as r²SCAN puts rutile above anatase, and hcp Co above bcc.", "In our tests on five chlorides and bromides, the gap in r²SCAN with a U was up to 1.5 eV too narrow. We have tested no fluoride, whose gap may be several eV too narrow.", "r²SCAN+U can choose the wrong magnetic order, or give one to a crystal that really has none."], "structure": {"cell": {"a": 4.722, "c": 9.406}, "sites": [["Li", "2a", 0, 0, 0], ["Mn", "2a", 0, 0, 0.3339], ["V", "2a", 0, 0, 0.6676], ["F", "4c", 0.1885, 0.1885, 0.8272], ["F", "4c", 0.1965, 0.1965, 0.5128], ["F", "4c", 0.2107, 0.2107, 0.1648]], "relaxed_in": "r²SCAN+U (U = 1.7 eV on Mn and 1 eV on V)", "starting_structure": "a measured one from the Crystallography Open Database"}, "values": {"neel_temperature_K": 11, "mean_field_temperature_K": 17, "curie_weiss_temperature_K": -9.4, "model_keeps_the_order": true, "magnon_bandwidth_meV": 4.6, "fastest_magnon_speed_km_per_s": 0.5, "slowest_magnon_speed_km_per_s": 0.41, "mean_spins_with_what_they_induce_μB": {"Mn": 5.0, "V": 2.0}, "chief_couplings": [{"pair": "Mn–V", "distance_Å": 3.14, "neighbours": 1, "spins": "parallel", "J_meV": 0.64}, {"pair": "Mn–V", "distance_Å": 3.69, "neighbours": 4, "spins": "opposed", "J_meV": -0.99}, {"pair": "Mn–V", "distance_Å": 5.67, "neighbours": 4, "spins": "parallel", "J_meV": 0.03}, {"pair": "Mn–V", "distance_Å": 6.27, "neighbours": 1, "spins": "parallel", "J_meV": 0.01}, {"pair": "Mn–Mn", "distance_Å": 4.72, "neighbours": 4, "spins": "parallel", "J_meV": -0.01}, {"pair": "Mn–Mn", "distance_Å": 5.77, "neighbours": 4, "spins": "opposed", "J_meV": 0.03}, {"pair": "Mn–Mn", "distance_Å": 5.77, "neighbours": 4, "spins": "opposed", "J_meV": 0.0}, {"pair": "Mn–Mn", "distance_Å": 6.68, "neighbours": 2, "spins": "parallel", "J_meV": -0.17}, {"pair": "V–V", "distance_Å": 4.72, "neighbours": 4, "spins": "parallel", "J_meV": -0.02}, {"pair": "V–V", "distance_Å": 5.77, "neighbours": 8, "spins": "opposed", "J_meV": 0.01}]}, "ground_state": {"method": "r²SCAN+U", "program": "dft", "energy_above_hull_meV_per_atom": 8, "magnetic_order": "antiferromagnetic"}, "notes_on_the_results": {"notes": ["They are fitted to E = −Σ J e·e over pairs of unit vectors, so a positive J favours parallel spins. There are 14 couplings, out to 7.4 Å, which take in those of longer bonds. Of the couplings, 2 are too small to tell from none, and taken as none. The fit has no separate term for 2 bonds within that reach. The fit misses the energies by 0.00 meV per spin, where those energies span 4.7 meV per spin.", "All of one atom's couplings add up to: Mn +4.21, V +4.54 meV. In such a sum each counts as positive where it favours this order. In the model, parallel spins lie 3.8 meV per spin above this order, with the structure held.", "In the model this order is stable against every small turn, so no spiral, canting or other order lies lower.", "With the same couplings, quantum spins that all had one S would have mean-field and Curie–Weiss temperatures (S + 1)/S times as large as these classical ones. But the model's moments differ in size, and if the real spins do too, no such factor holds.", "The remaining notes are on the crystal's structure and ground state.", "The crystal lies 8 meV per atom above another structure of this formula, a measured one (COD 4030184) in space group P321."]}, "run_times": {"this_property": ["r²SCAN+U single point, 14 runs (spin-polarised): from 23 s (18 atoms, 75 k-points) to 65 s (36 atoms, 24 k-points) on 4 vCPUs (AMD EPYC), summing to 9.6 min.", "r²SCAN+U single point, 7 runs (36 atoms, spin-polarised): from 18 s to 33 s (both of those: 24 k-points) on 16 vCPUs (AMD EPYC), summing to 2.6 min.", "UppASD, classical Heisenberg Monte Carlo temperature scan with the model's ground state and spin waves (4 spins and 46 couplings per cell, supercells of some thousands of spins): 19 s on 16 vCPUs (AMD EPYC).", "Together these used 86 vCPU-minutes."]}}